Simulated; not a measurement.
{"formula": "AgCu(SO4)2", "space_group": "R-3", "property": "magnetic ground state among collinear orders", "method": {"name": "r²SCAN", "program": "dft", "known_error": "On insulators without a U in our tests, it told rightly whether a magnet has a net moment or is an antiferromagnet in 124 of 135, missed measured ordered moments by 0.4 μB on average, and gave an order to 9 of 22 that really have none. Its competing phases and elements may have used any of our builds. Put on one zero, their energies agreed within 0.13 meV per atom in nine of ten, but about one magnetic run in fifty ended in another state."}, "notes": ["The moments are spins alone, and a site's is that within a sphere whose radius is about 0.4 of its atom's shortest bond.", "A label such as O1 counts that element's sites, in the structure's order.", "r²SCAN binds monovalent Cu in oxides too weakly against divalent Cu and the metal, by about 0.1 eV for each Cu atom in our test against measurement. So it makes Cu₂O unstable against CuO and Cu, though the real one is stable."], "caution": "Some of these results are doubtful; see the notes after them.", "structure": {"cell": {"a": 4.656, "c": 21.905}, "sites": [["Ag", "3a", 0, 0, 0], ["Cu", "3b", 0, 0, 0.5], ["S", "6c", 0, 0, 0.2435], ["O", "6c", 0, 0, 0.3103], ["O", "18f", 0.0159, 0.3099, 0.2216]], "relaxed_in": "r²SCAN", "starting_structure": "a calculated one from the Alexandria database"}, "values": {"magnetic_order": "ferromagnetic", "kind_of_order_is_decided_in_this_method": false, "net_moment_μB_per_formula_unit": 2.0, "magnetisation_T": 0.17, "site_moments_μB": {"Ag": 0.06, "Cu": 1.02, "O1": 0.07, "O2": 0.1}, "list_of_orders": [{"order": "spins opposed in none of the Cu–Cu pairs at 4.66 Å and all at 7.78 Å", "energy_meV_per_magnetic_atom": -0.3}, {"order": "parallel spins", "energy_meV_per_magnetic_atom": 0}, {"order": "spins opposed in 1/3 of the Cu–Cu pairs at 4.66 Å and 5/6 at 7.78 Å", "energy_meV_per_magnetic_atom": 5.9}, {"order": "spins opposed in 2/3 of the Cu–Cu pairs at 4.66 Å and 1/3 at 7.78 Å", "energy_meV_per_magnetic_atom": 12.4}]}, "ground_state": {"method": "r²SCAN", "program": "dft", "energy_above_hull_meV_per_atom": 41}, "notes_on_the_results": {"notes": ["By their coarse meshes of k-points, the list's energies can be several meV off.", "The magnetic order is undecided, since the lowest states are too close to rank with confidence. One of them has opposed spins and no net moment, and the values are for another.", "No state is clearly lower than this one, of those found from six collinear starts. The list's distances and energies, per Cu, are from rougher runs with fewer k-points, on the structure relaxed from parallel spins. With the full k-points, and relaxed only where that promised a gain, the best other state lies 0.2 meV per Cu lower. That is so slight that parallel spins are shown by convention. The gap depends on the order: in r²SCAN and on the same k-points, another state, with opposed spins and no net moment, has a gap that is 0.13 eV wider. The list leaves out further states, from +12.9 up.", "Without a U, the gap in r²SCAN of a compound with moments on an open d shell can be several times too narrow."]}}